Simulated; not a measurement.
{"formula": "K4NaCu3F12", "space_group": "Im-3m", "property": "refractive index and optical absorption", "method": {"name": "r²SCAN by independent particles, moved to HSE06's gap, without excitons, local fields, phonons or spin–orbit coupling", "program": "dft", "known_error": "We have no test on magnets, and in our tests on 54 other crystals with direct gaps over 1.2 eV, it missed the refractive index measured below the gap by 3% on average."}, "notes": ["HSE06 can hold up moments and open a false gap in a compound of more than divalent copper that is really a metal.", "The onsets share the error of HSE06's gap. In our tests on 44 magnetic insulators of 3d metals, HSE06 missed the measured gap, mostly an edge of absorption, by 0.7 eV on average, and was usually too wide.", "The remaining notes are on the crystal's structure and ground state.", "r²SCAN can choose the wrong magnetic order, or give one to a crystal that really has none."], "caution": "Some of these results are doubtful; see the notes after them.", "structure": {"cell": {"a": 8.104}, "sites": [["K", "8c", 0.25, 0.25, 0.25], ["Na", "2a", 0, 0, 0], ["Cu", "6b", 0, 0.5, 0.5], ["F", "12d", 0.25, 0, 0.5], ["F", "12e", 0.2707, 0, 0]], "relaxed_in": "r²SCAN", "starting_structure": "a calculated one from the Alexandria database"}, "values": {"refractive_index_at_long_wavelengths": 2.42, "electronic_permittivity": 6.14, "refractive_index_at_589_nm": 1.06, "abbe_number": null, "onset_of_direct_absorption_at_1_per_μm_eV": 1.15, "onset_above_band_gap_eV": 0.0, "onset_of_direct_absorption_at_10_per_μm_eV": 1.19, "direct_absorption_at_589_nm_per_μm": 33, "efficiency_of_an_ideal_solar_cell_0.5_μm_thick_by_direct_absorption_percent": 33.5}, "ground_state": {"method": "r²SCAN", "program": "dft", "energy_above_hull_meV_per_atom": 0, "magnetic_order": "antiferromagnetic"}, "notes_on_the_results": {"notes": ["Every transition is moved up by 0.94 eV, which makes the least direct gap 1.15 eV, as in HSE06. That is also its band gap. The calculated cell, of 40 atoms, is nearly 8 copies of a smaller one, whose bands it folds together, so the least direct gap here may be an indirect gap of that smaller cell.", "The transition across r²SCAN's least direct gap is allowed: its Kane energy 2|p|²/m is 1.08 eV, as a mean over polarisations. That is summed over the 2 transitions within about 0.03 eV of the lowest.", "Some polarisation reaches 1 per μm at 1.15 eV, and at 2.00 eV all of them do, a spread of 0.85 eV.", "Up to 8 eV, the mean ε₂, smoothed by 0.1 eV, has 6 peaks, of which the lowest in energy and the most prominent are 17 at 1.4 eV, 0.95 at 2.9 eV, 0.99 at 3.4 eV and 1.2 at 6.2 eV.", "Light of 589 nm lies above the direct gap, so the index there is the real part of a complex one, which we haven't tested and which can change fast with the wavelength. The mean index doesn't rise from 656 nm to 486, where it is 1.24 and 0.76, so it has no Abbe number.", "The mean indices, the absorption, its onsets and the efficiency are from n and k averaged over the three principal polarisations, whose permittivities are the eigenvalues of the complex tensor. The electronic permittivity is the mean of those eigenvalues in the static limit, and so needn't be the mean index squared. At 589 nm the three polarisations have indices of 0.64, 0.64 and 1.91, and coefficients 4πk/λ of 49, 49 and 1.5 per μm. The onsets that are given for single polarisations are for linear ones, which needn't be these. Where the polarisations differ much, a real film or powder can be far from their mean, depending on its grains' size and orientation. For the first and second polarisations, ε₁ is negative, and a flat face would reflect 68% of the light, so the coefficient says how fast light dies away inside the crystal, and not how much of a beam is absorbed. Strong transitions at lower photon energies push at least one polarisation's ε₁ near or below zero there. Local fields and those transitions' lifetimes would move and weaken that resonance, so the values at this wavelength are only rough.", "Sunlight (AM1.5G) offers 42.4 mA/cm² above the band gap of 1.15 eV, of which a film 500 nm thick on a mirror, with no reflection at its front, absorbs 42.4. With only the radiative loss of a perfect absorber with that gap, a film's efficiency would be 33.5%. That is as uncertain as the absorption near the edge.", "The shift exceeds the gap that it corrects, so the strength of the absorption near the edge is uncertain. Where that absorption is strong, the index is uncertain too, even at long wavelengths. In a magnet one shift for all transitions is crude, and those within an ion's own shell, which colour many such crystals, are missing. Its magnetic order, with its orbitals, has less symmetry than the given structure, and so adds to any difference between polarisations. Domains, or warmth, would average that part out.", "The order of its spins splits polarisations that the given structure makes alike, so the spread of the onsets is unsure, and the birefringence may owe something to that order.", "The remaining notes are on the crystal's structure and ground state.", "In its magnetic order, a distortion strains the crystal by up to 1.0% and shifts atoms by up to 0.07 Å, which is averaged out in the structure that is given.", "Without a U, the gap in r²SCAN of a compound with moments on an open d shell can be several times too narrow."]}, "run_times": {"this_property": ["HSE06 single point with band energies (40 atoms, 3×3×3 k-mesh, bands at 5 k-points, spin-polarised): 2.2 min on 32 vCPUs (Intel Xeon).", "r²SCAN single point with independent-particle optics (40 atoms, 256 k-points, 302 bands, k·p interpolation between the k-points, spin-polarised): 5.6 min on 16 vCPUs (Intel Xeon).", "r²SCAN single point with independent-particle optics (40 atoms, 256 k-points, 1 k-point for the optics, 46 empty bands, spin-polarised): 2.7 min on 16 vCPUs (Intel Xeon).", "Together these used 3.4 vCPU-hours."]}}